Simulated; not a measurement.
{"formula": "SrCa", "space_group": "P4/nmm", "property": "optical response and colour of a metal", "method": {"name": "r²SCAN", "program": "dft", "known_error": "In our tests on 21 metals, its reflectance near 633 nm missed the measured one by 4 percentage points in the median, but by 19 to 28 in copper, TiN and AuAl₂, and in an earlier test by 38 in VN."}, "notes": ["The spectrum is that of independent particles, without local fields or spin–orbit coupling. The free electrons' damping isn't calculated, but taken as 0.1 eV. The transitions between bands are smeared by 0.1 eV, and their lifetimes, which would smooth peaks and dips, are left out.", "A reflectance is a flat surface's at normal incidence, and the colour is that of its mirror reflection in daylight. They and ε are means over polarisations. The film is free-standing and has that mean ε, and the sunlight is AM1.5G. The sphere is far smaller than the wavelength, and a value for a range is a mean over photon energy.", "These are the figures of the magnetic order that is given, and can change much with that order. The plasma energy and colour can be far off if the moments are false.", "The lowest plasmon is taken as the first energy at which ε₁ rises through zero with an ε₂ under 2, or under 5 if that zero is sharp. The strongest peak of energy loss can lie far higher."], "caution": "The crystal's structure or ground state is in some doubt; see the notes after the results.", "values": {"unscreened_plasma_energy_of_free_electrons_eV": 3.45, "polarisation_of_plasmon_and_onset": "none, as they are those of the mean ε", "lowest_plasmon_eV": 4.26, "interband_onset_eV": null, "width_of_clear_window_above_plasmon_eV": 0.0, "reflectance_percent": {"450 nm": 59, "550 nm": 75, "633 nm": 76, "650 nm": 75}, "permittivity_at_633_nm": {"ε1": -8.9, "ε2": 4.7}, "interband_ε2": {"0.5 eV": 57, "0.75 eV": 29, "1 eV": 20, "1.25 eV": 15, "1.5 eV": 9.7, "2 eV": 4.1, "3 eV": 2.1, "5 eV": 2.1}, "plasmonic_quality_−ε1/ε2_at_633_nm": 1.9, "colour_CIELAB": {"L*": 89, "a*": -4, "b*": 12, "C*": 12}, "sunlight_absorbed_by_an_opaque_piece_percent": 28, "daylight_through_a_10_nm_film_percent": 65, "width_of_hyperbolic_range_eV": 0.0, "absorption_of_a_small_sphere_in_water_um2_per_um3": {"400 to 700 nm": 80, "700 to 1350 nm": 6.8}, "mean_interband_ε2_from_800_to_2500_nm": 23}, "structure": {"origin_choice": 2, "cell": {"a": 4.183, "c": 11.364}, "sites": [["Sr", "2c", 0.25, 0.25, 0.1394], ["Ca", "2c", 0.25, 0.25, 0.6106]], "relaxed_in": "r²SCAN", "starting_structure": "a calculated one from the Alexandria database"}, "ground_state": {"method": "r²SCAN", "program": "dft", "energy_above_hull_meV_per_atom": 23, "magnetic_order": "ferromagnetic", "kind_of_order_is_decided_in_this_method": false}, "notes_on_the_results": {"notes": ["The free electrons' plasma energy is 3.45 eV (3.5 across c and 3.4 along c). With the transitions between bands, the lowest plasmon lies at 4.26 eV, where the mean ε₁ rises through zero and ε₂, with the free electrons' part, is 1.2. By axis, the lowest plasmons are: 4.20 eV across c and 4.34 eV along c.", "Up to 8 eV, the mean ε₂ of the transitions between bands has a local peak of 2.3 at 5.5 eV. It is already over 1 at 0.3 eV, the lowest energy that is looked at, so no onset is given. It is over 1 at the plasmon, so no clear window, in which it would stay under 1, opens there.", "At 633 nm, depending on the polarisation, it reflects 75% across c and 77% along c, a contrast of 2 points.", "Between 0.5 and 5 eV, a small sphere of it in water absorbs with its most prominent peak at 2.63 eV, where its cross-section for each volume is 148 μm² per μm³ and ε is −3.4 + 1.7i. The sphere's plasmon needs ε₁ near −3.5 and a small ε₂.", "From 5.19 eV to 5.50 eV, ε₁ is negative for one polarisation and positive for another, and that is the widest of several such stretches. But to count as hyperbolic it has to be larger in size than ε₂ in both, and no such range is 0.05 eV wide. Within that stretch it comes nearest at 5.32 eV, where ε is −0.12 + 2.0i across c and 0.57 + 2.7i along c.", "The remaining notes are on the crystal's structure and ground state.", "The magnetic order is undecided, since the lowest states are too close to rank with confidence. DFT often gives a metal weak moments that the real one lacks, so this one's may not be real."]}, "run_times": {"this_property": ["r²SCAN single point with independent-particle optics (4 atoms, 1,024 k-points, 94 bands, k·p interpolation between the k-points, spin-polarised): 2.5 min on 4 vCPUs (AMD EPYC)."]}}